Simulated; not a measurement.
{"fragment": "SiClF2", "formula": "SiClF2", "face": "tetragonal MoSi₂(110)", "about": "Part of a network of reactions for the thermal atomic layer deposition of MoSi2 on itself. The slab was cut from the crystal at rev-vdW-DF2's lattice (a = 3.215, c = 7.867 Å), and is 6.8 Å thick, with its lowest 50% of atoms held and Mo and Si outermost. In rev-vdW-DF2 its surface energy is 8% above that of the lowest face that was tried, (112), at chemical potentials midway between those of the film's equilibria with its two neighbouring solids. In rev-vdW-DF2's tests of this slab with Cl, CO and an adatom, a finer k-mesh than the energies' moved an energy of adsorption by up to 0.005 eV (0.2%), a wider cell (where the site was the same) by 0.007 eV (0.3%), and more held layers by 0.04 eV (2.1%), where the percentages are of those energies' mean size. The film is taken to be this form of the crystal, though it may grow in another, or be amorphous.", "method": "Plane-wave PAW DFT. rev-vdW-DF2 made the structures and vibrations, from starts that learned potentials proposed, and r²SCAN+rVV10, optB88-vdW and RPBE are single points on those structures. optB88-vdW is close kin to rev-vdW-DF2, so their agreement shows little, and RPBE has no dispersion, so it binds large fragments too weakly. A star marks what is adsorbed. Each fragment is alone in its cell on a clean face, where a film that grows is crowded and rough. Energies are electronic, with no zero-point energy unless they say so. The slab is Mo28Si56, with its lowest 42 atoms held, in a cell of 1.25 nm² by 22.5 Å, with a dipole correction. Its k-mesh is 2×2 shifted for structures and 3×3 for energies, which are extrapolated from a Gaussian smearing of 0.2 eV. Each energy had a search for lower electronic states. rev-vdW-DF2's also tested for a magnet, and the other methods have spin only where it found one. Free molecules and solids were relaxed in rev-vdW-DF2 too, in cells and meshes of their own, and each method has one cutoff for them and the slab. Atoms count as bonded within 1.22 times the sum of their covalent radii plus 0.1 Å, and hollows of different stacking aren't told apart. Wavenumbers are with the slab held still, so by the reduced mass the stretch of a bond to one of its atoms is too low, by up to about half where that atom is much the lighter.", "search": "The learned potential PET-MAD relaxed 112 starts, which were made by docking it at random sites. It then tried 64 changes to the lowest. Another learned potential relaxed 144 more starts. DFT relaxed 3 of the proposed structures.", "known_errors": ["Against 9 binding energies of H, O and small molecules on Ru, Rh and Ir, derived from measurements, the mean absolute error was 0.33 eV (29% of the mean size) in rev-vdW-DF2, 0.49 (43%) in r²SCAN+rVV10, 0.33 (29%) in optB88-vdW and 0.29 (25%) in RPBE. In rev-vdW-DF2, all of them were too strong. RPBE's error is mostly that of NH₃ and two alkanes, which it binds too weakly or not at all. In rev-vdW-DF2, 7 differences between them of over 0.2 eV (0.61 on average) were 25% off, and 100% had the right sign. So rev-vdW-DF2 missed our pass mark (0.2 eV and 25%, with differences under 50% off and 85% right in sign). Trends between faces are barely tested. No measured case had a halogen, a precursor or a large ligand, or was on Mo or a compound.", "A random 75 early fragments were searched again, about three times as hard and from another seed. In rev-vdW-DF2 that found a state over 0.1 eV lower (3% of a mean formation energy) in 6 of them, by at most 0.8 eV. The larger ones among them had had about 50 to 65 starts on PET-MAD, where later ones have 112."], "first_starts_that_became_something_else_on_PET-MAD": {"SiClF* + F*": 1}, "formation_energy_eV": {"reaction": "2 HF(g) + SiH4(g) + HCl(g) → SiClF2* + 3.5 H2(g)", "rev-vdW-DF2": -4.7, "r²SCAN+rVV10": -4.85, "optB88-vdW": -4.82, "RPBE": -3.59, "range": "1.26 eV, 28% of their mean size (0.15 eV without RPBE)", "signs": "agree"}, "in_rev-vdW-DF2": {"bonded": "Si to 1 Mo; Cl to 1 Mo", "bonds_to_the_slab_Å": {"Si2–Mo(s)": [2.49], "Cl4–Mo(s)": [2.63]}, "own_bonds_Å": {"F1–Si2": 1.61, "Si2–F3": 1.61, "Si2–Cl4": 2.41}, "bader_charge_e": -0.53, "bader_charges_e": {"F1": -0.86, "Si2": 1.83, "F3": -0.86, "Cl4": -0.64}, "work_function_eV": {"clean": 4.45, "with_it": 5.14}, "d_band_centre_of_the_bonded_atoms_when_clean_eV": -0.11, "largest_move_of_a_slab_atom_Å": 0.17, "wavenumbers_cm-1": "38 61 82 149 154 165 194 196 271 354 795 841", "poses_and_their_eV_above_it_on_the_structures_mesh": [["Si to 1 Mo; Cl to 1 Mo", 0.0], ["Si to 1 Mo; Cl to 1 Mo", 0.07], ["Si to 1 Mo", 0.15]], "structure_Å": "F1 0.00 0.00 3.24; Si2 -1.27 0.08 2.25; F3 -2.49 0.47 3.24; Cl4 -1.73 -2.28 2.39; Mo(s) -1.10 1.02 -0.05; Mo(s) -1.93 -3.28 -0.04"}, "run_times": ["a search for a fragment's poses with the learned potential PET-MAD (88 atoms): 738 s on 16 vCPUs (Intel Xeon).", "relaxations with a learned potential, and not DFT (88 atoms): 16 s on one shared H100.", "rev-vdW-DF2 relaxation of a slab, 4 runs (84 to 88 atoms): 23 to 235 s each on 16 vCPUs (AMD EPYC, Intel Xeon).", "rev-vdW-DF2 single point on a slab, with a search for lower electronic states, 3 runs (84 to 88 atoms): 35 to 458 s each on 16 vCPUs (AMD EPYC, Intel Xeon).", "r²SCAN+rVV10 single point on a slab, with a search for lower electronic states, 2 runs (84 to 88 atoms): 110 to 251 s each on 16 vCPUs (AMD EPYC, Intel Xeon).", "optB88-vdW single point on a slab, with a search for lower electronic states, 2 runs (84 to 88 atoms): 63 to 66 s each on 16 vCPUs (Intel Xeon).", "RPBE single point on a slab, with a search for lower electronic states, 2 runs (84 to 88 atoms): 55 to 101 s each on 16 vCPUs (Intel Xeon).", "rev-vdW-DF2 force constants of an adsorbate by finite differences in the DFT code (88 atoms): 557 s on 16 vCPUs (Intel Xeon)."]}